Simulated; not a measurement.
{"formula": "CoTi2S4", "space_group": "C2/m", "property": "surface energy and work function", "of": {"face": "(1 0 0)", "terminations": ["Co, with 2 S at 1.38 Å beneath it as cut", "2 S, with Ti at 1.40 Å beneath it as cut"]}, "method": {"name": "r²SCAN on a slab", "program": "dft", "known_error": "In our r²SCAN tests on four faces of Fe and Ni, work functions were 0.25 to 1.0 eV too low, and Fe's mean surface energy matched measurement; other magnets' are untested."}, "notes": ["Those differ slightly, which adds to the error of any difference between the runs, and can by itself fail a check.", "The slab was started in the crystal's magnetic order, and no other was tried at the face.", "The surface stress is rough: in our test on one face of a metal, it went from 0.8 to 1.9 N/m with the mesh and the thickness.", "The moments are sizes, for each element's outermost atoms, however deep those lie. Each is within a sphere whose radius is about 0.4 of its atom's shortest bond, so a change in that bond at the face changes the value by that alone.", "The cut breaks 14.9 Co–S (2.36 to 2.42 Å) and 5.0 Co–Ti (2.88 Å) bonds per nm², for the two new faces together.", "The slab's two sides differ, so its energy and stress are their means, and any pair of numbers is in the order of the terminations.", "The slab is bare and stoichiometric. A learned potential (PET-OMat) chose its cut and starting positions, from which r²SCAN relaxed it, with its middle held. A reconstruction may have been missed, and no other thickness was tried.", "The remaining notes are on the crystal's structure and ground state.", "Without a U, r²SCAN can turn an insulating sulfide or selenide with moments into a metal, as r²SCAN did GaV₄S₈ in our tests, though most such metals had no gap in HSE06 either.", "r²SCAN can give a metal moments that are too large, or that the real one lacks, and can choose the wrong order."], "structure": {"cell": {"a": 12.762, "b": 3.414, "c": 5.906, "beta": 117.47}, "sites": [["Co", "2a", 0, 0, 0], ["Ti", "4i", 0.254, 0, 0.2432], ["S", "4i", 0.1195, 0, 0.7908], ["S", "4i", 0.375, 0, 0.7107]], "relaxed_in": "r²SCAN", "starting_structure": "a calculated one from the Materials Project", "slab": {"atoms": 28, "thickness_A": 11.3, "surface_cell": {"a": 5.91, "b": 6.83, "gamma": 90.1}}}, "values": {"mean_surface_energy_J_per_m2": 0.76, "work_function_eV": [3.35, 5.63], "mean_tensile_surface_stress_averaged_over_directions_N_per_m": -0.5, "outer_atoms_move_out_from_slab_middle_A": [{"Co": -0.39}, {"S": -0.04}], "moment_within_spheres_of_topmost_atoms_μB": [{"Co": 1.56}, {"Co": 1.74}], "their_moment_within_spheres_in_the_crystal_μB": [{"Co": 1.76}, {"Co": 1.76}]}, "ground_state": {"method": "r²SCAN", "program": "dft", "energy_above_hull_meV_per_atom": 0, "magnetic_order": "antiferromagnetic"}, "notes_on_the_results": {"notes": ["Another cut of this face gives 0.66 J/m²."]}, "run_times": {"this_property": ["The learned potential PET-OMat, first guess at the structure, which DFT may not use (14 atoms): 9 s on 4 vCPUs (Intel Xeon).", "The learned potential PET-OMat, screening and relaxations of candidate slabs, 3 runs (at most 96 atoms): from 60 s (1 face) to 4.9 min (16 faces) on 16 vCPUs (AMD EPYC), summing to 6.9 min.", "r²SCAN relaxation in a fixed cell, 4 runs (spin-polarised, cell with vacuum): from 45 s (28 atoms, 36 k-points, 6 steps) to 2.9 min (28 atoms, 42 k-points, 5 steps) on 16 vCPUs (AMD EPYC), summing to 7.7 min.", "r²SCAN single point, 5 runs (spin-polarised): from 47 s (28 atoms, 72 k-points, cell with vacuum) to 2.0 min (56 atoms, 48 k-points, cell with vacuum) on 16 vCPUs (AMD EPYC), summing to 6.8 min.", "r²SCAN single point, 2 runs (28 atoms, 80 k-points, spin-polarised, cell with vacuum): 5.5 to 10 min each on 16 vCPUs (AMD EPYC).", "Together these used 10 vCPU-hours.", "These runs were for 4 cuts of its faces together."]}}